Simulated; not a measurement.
{"material": "Ruddlesden–Popper Ca₂TiO₄, as a (001) film at −2% biaxial strain", "wanted": "its permittivity, soft modes and gap, as a capacitor's dielectric", "series": ["Ruddlesden–Popper A₂TiO₄, as a (001) film at −2% biaxial strain: A changes", "Ruddlesden–Popper Ca₂TiO₄, as a (001) film under biaxial strain: the strain changes", "Ruddlesden–Popper Ca₂MO₄, as a (001) film at −2% biaxial strain: M changes", "Ruddlesden–Popper Caₙ₊₁TiₙO₃ₙ₊₁, as a (001) film at −2% biaxial strain: n changes"], "method": "Plane-wave PAW DFT in VASP 6.6.1 (a patched build, r10), at 0 K and without spin, in a neutral periodic cell, Ca₈Ti₄O₁₆. It has a cutoff of 600 eV, mostly the GW potentials, a correction for Pulay stress, and 8 k-points, moved a quarter of a step off Γ. The learned potential PET-MAD searched for distortions from 33 shaken starts, and PBEsol relaxed its lowest 3 minima and went on from the lowest. Each functional relaxed the atoms and the lattice itself, and went on downhill wherever a vibration at Γ was unstable, alone or with a strain, whose stiffness was taken from the learned potential. So only distortions with this cell's period were tried. The film is a bulk cell with no surfaces, which can stretch and shear out of its plane. Its strain is counted from the stress-free cell's lattice in the same functional, made tetragonal at its own volume, and is positive in tension. Force constants are by central differences: along all 81 directions in PBEsol, and along the soft and polar ones (16 in r²SCAN+rVV10 and 16 in the LDA) in the others, with PBEsol's between the rest. Optical permittivities and Born charges are by perturbation theory, which VASP doesn't have for meta-GGAs. So each permittivity that is labelled r²SCAN+rVV10 has that functional's structure and forces, but PBEsol's optical part and Born charges on that structure. For fields of 1 MV/cm, the atoms are relaxed at fixed strain under the field's forces on their zero-field Born charges, with the symmetry that the field leaves. Gaps are on a finer mesh through Γ. A hybrid's is for the r²SCAN+rVV10 structure, as PBEsol's gap there plus the hybrid's change from it on a coarse mesh. The dielectric-dependent hybrid is PBE0 with its share of exact exchange set to 1 over PBEsol's mean optical permittivity there.", "definitions": "Permittivities are relative and at fixed strain, for one domain with classical ions at 0 K, and have no part from moving walls, hopping defects or carriers. a, b and c are the conventional axes of the ideal Ruddlesden–Popper structure, as this cell deforms them. Where it shears them, values along a, b and c are along the three perpendicular directions that lie nearest to them. A mean is a third of the trace. A numerical range is for every force constant being 0.1 eV/Å² stiffer or softer, and a permittivity is given as over a value where a direction that carries a dipole is too flat to resolve. The permittivity between two fields is the change in electric displacement over the change in field, each applied to the relaxed cell. An axis's soft mode is the lowest transverse vibration that gives at least a tenth of the ions' permittivity along it, or else the one that gives most. Where several give about a tenth, a slight change in the forces can change which that is. Even with no strain, a film's plane can split equal vibrations, and so their share. A negative frequency is an imaginary one. A polar distortion is one that allows a polarisation which the ions on their ideal sites wouldn't, and may be only a dopant's off-centring. Shifts are from the nearest ideal sites, less the anions' mean shift. Their polarisation has no part from the electrons, and includes that of the atoms that move around a dopant or vacancy, which isn't ferroelectricity. Space groups hold within 0.012 Å, and coordinations are Hoppe's effective ones. A cell's framework is the bonds of the cations on Ti's sites, up to 1.3 times each one's mean length. The cell counts as its phase while it keeps most of the ideal framework's bonds, gains few others, and keeps roughly its shape, so it may be tilted, distorted, or rebuilt around a dopant.", "known_errors": ["Against measurements, where the first method is judged by marks that were set beforehand. In these checks alone, a cell with any polar distortion counts as having a 1/ε of 0, since none of the measured crystals is ferroelectric.", "1/ε of titanates and KTaO₃ at room temperature, in r²SCAN+rVV10, PBEsol and the LDA: 5 values are off by a mean 46%, 61% and 32%, or with signs −43%, −61% and −12% (mark 20%). That misses. Scored again afterwards, with each polar cell's own permittivity: 5 values are off by a mean 36%, 42% and 32%, or with signs −33%, −41% and −12%.", "1/ε of rutile, titanates and BaZrO₃ under 50 K, in r²SCAN+rVV10, PBEsol and the LDA: 6 values are off by a mean 32%, 49% and 31%, or with signs −27%, −49% and −2.7% (mark 20%). That misses.", "1/ε between undoped oxides or their axes, in r²SCAN+rVV10, PBEsol and the LDA: 20 changes are off by 23%, 24% and 26% of their mean size (mark 50%); the sign is right in 20, 20 and 20 of 20 (mark 80%). That passes. Scored again afterwards, with each polar cell's own permittivity: 20 changes are off by 24%, 26% and 26% of their mean size; the sign is right in 20, 19 and 20 of 20.", "Whether a crystal, alloy or strained film is ferroelectric when cold, in r²SCAN+rVV10, PBEsol and the LDA: it's right in 17, 15 and 17 of 19 (mark 80%). That passes.", "Anatase's soft mode under strain, with no measurement on strained rutile, in r²SCAN+rVV10, PBEsol and the LDA: 3 changes are off by 113%, 121% and 62% of their mean size (mark 50%); the sign is right in 3, 3 and 3 of 3 (mark 100%). That misses.", "SrTiO₃'s permittivity between ±1 MV/cm at room temperature, from a fit that is probably extrapolated, and which of two directions in rutile a field lowers more, in r²SCAN+rVV10, PBEsol and the LDA: 1 value is off by 39%, 54% and 17%, or with signs 39%, 54% and 17% (mark 30%); the sign is right in 1, 1 and 1 of 1 (mark 100%). That misses.", "Undoped oxides' soft modes at room temperature, in r²SCAN+rVV10, PBEsol and the LDA: 11 values are off by a mean 17%, 27% and 15%, or with signs −14%, −27% and −9% (mark 15%). That misses.", "Lattice constants from rutile to RuO₂, IrO₂ and SnO₂, in r²SCAN+rVV10, PBEsol and the LDA: 6 changes are off by 10%, 17% and 16% of their mean size (mark 20%); the sign is right in 6, 6 and 6 of 6 (mark 100%). That passes.", "Undoped oxides' lattice constants at room temperature, in r²SCAN+rVV10, PBEsol and the LDA: 12 values are off by a mean 0.2%, 0.3% and 1.2%, or with signs −0.2%, −0.3% and −1.2% (mark 0.5%). That passes.", "Undoped oxides' optical permittivity, which for the first method is PBEsol's on its structure, in r²SCAN+rVV10, PBEsol and the LDA: 7 values are off by a mean 15%, 16% and 15%, or with signs 15%, 16% and 15% (mark 10%). That misses.", "Undoped oxides' gaps, mostly optical ones, in HSE06, the dielectric-dependent hybrid, r²SCAN+rVV10, PBEsol and the LDA: 18 values are off by a mean 8%, 6%, 29%, 42% and 40%, or with signs −2.6%, 3.0%, −29%, −42% and −40% (mark 10%); 11 changes are off by 38%, 20%, 38%, 48% and 43% of their mean size (mark 50%); the sign is right in 10, 11, 10, 9 and 10 of 11 (mark 80%). That passes.", "A ferroelectric cell's permittivity is that of one frozen domain. So a dopant or strain that makes it more polar can lower it here, and yet raise it at room temperature, by bringing the Curie point nearer. No such permittivity has a check against measurements.", "A finer k-mesh moved a soft mode's force constant by up to 0.1 eV/Å² in rutile, anatase and SrTiO₃, which is about 3% of a permittivity of 100, and 30% of one of 1,000. Equivalent axes can differ by as much. Four cases were repeated whole on finer meshes, which moved their gaps by under 1%.", "In the first 63 repeats in Quantum ESPRESSO, with other potentials, PBEsol's 1/ε differed by a median 3%. Soft crystals differed more: KTaO₃'s permittivity was about 330 here and 2,500 there, and BaO's 109 and 75.", "The learned potential slightly favours polar forms. Of the first 135 cells that were searched again from another seed, two ended lower, by 1 and 4 meV per formula unit. "], "static_permittivity_normal_to_the_film": {"r²SCAN+rVV10": 19.2, "PBEsol": 20.0, "LDA": 18.6}, "static_permittivity_along_a_b_c": {"r²SCAN+rVV10": [68.0, 68.0, 19.2], "PBEsol": [68.2, 68.2, 20.0], "LDA": [58.0, 58.0, 18.6]}, "mean_static_permittivity": {"r²SCAN+rVV10": 51.7, "PBEsol": 52.1, "LDA": 44.8}, "principal_static_permittivities": {"r²SCAN+rVV10": [19.2, 57.1, 78.9], "PBEsol": [20.0, 58.3, 78.1], "LDA": [18.6, 49.8, 66.1]}, "optical_permittivity_along_a_b_c": {"PBEsol on the r²SCAN+rVV10 structure": [5.23, 5.23, 4.89], "PBEsol": [5.21, 5.21, 4.85], "LDA": [5.24, 5.24, 4.88]}, "normal to the film": {"static_permittivity's_numerical_range": {"r²SCAN+rVV10": [19.1, 19.4], "PBEsol": [19.8, 20.1], "LDA": [18.5, 18.7]}, "permittivity_between_fields_of_±1_MV_per_cm": {"r²SCAN+rVV10": 19.3, "PBEsol": 19.9, "LDA": 18.6}, "polarisation_gained_in_each_field_uC_per_cm2": {"r²SCAN+rVV10": [1.62, 1.62], "PBEsol": [1.68, 1.68], "LDA": [1.56, 1.56]}, "energy_stored_in_each_field_J_per_cm3": {"r²SCAN+rVV10": [0.81, 0.81], "PBEsol": [0.84, 0.84], "LDA": [0.78, 0.78]}}, "soft_mode_along_a_b_c_per_cm": {"r²SCAN+rVV10": [104, 104, 326], "PBEsol": [109, 109, 301], "LDA": [113, 113, 318]}, "its_share_of_the_ions'_permittivity": {"r²SCAN+rVV10": [0.36, 0.36, 0.37], "PBEsol": [0.32, 0.32, 0.12], "LDA": [0.29, 0.29, 0.13]}, "the_cell's_lowest_and_highest_optical_vibration_per_cm": {"PBEsol": [93, 830]}, "gap_eV": {"r²SCAN+rVV10": 3.0, "PBEsol": 2.59, "LDA": 2.63, "HSE06": 4.16, "dielectric-dependent hybrid": 4.39}, "dielectric-dependent_hybrid's_share_of_exact_exchange": 0.195, "space_group": {"r²SCAN+rVV10": "Pbca", "PBEsol": "Pbca", "LDA": "Pbca"}, "a_b_c_A": {"r²SCAN+rVV10": [3.726, 3.726, 12.189], "PBEsol": [3.737, 3.737, 12.065], "LDA": [3.697, 3.697, 11.963]}, "angles_deg": {"r²SCAN+rVV10": [90.0, 90.0, 90.0], "PBEsol": [90.0, 90.0, 90.0], "LDA": [90.0, 90.0, 90.0]}, "volume_per_formula_unit_A3": {"r²SCAN+rVV10": 84.61, "PBEsol": 84.27, "LDA": 81.77}, "mean_polar_shift_of_Ti_along_a_b_c_A": {"r²SCAN+rVV10": [0.0, 0.0, 0.0], "PBEsol": [0.0, 0.0, 0.0], "LDA": [0.0, 0.0, 0.0]}, "mean_angle_at_the_anions_that_join_octahedra_deg": {"r²SCAN+rVV10": 154.6, "PBEsol": 154.4, "LDA": 153.5}, "as_a_film": {"normal_along_a_b_c": [0.0, 0.0, 1.0], "mean_stress_in_the_plane_GPa": {"r²SCAN+rVV10": -2.1, "PBEsol": -2.5, "LDA": -2.4}, "energy_over_the_stress-free_cell_meV_per_formula_unit": {"r²SCAN+rVV10": 23.9, "PBEsol": 29.7, "LDA": 27.8}}, "what_explains_them_in_r²SCAN+rVV10": {"by_element": {"Ca": {"mean_bond_A": 2.434, "shortest_bond_A": 2.279, "coordination": 6.4, "largest_shift_A": 0.14, "mean_PBEsol_born_charge_along_a_b_c_e": [2.31, 2.31, 2.75]}, "Ti": {"mean_bond_A": 1.932, "shortest_bond_A": 1.909, "coordination": 5.9, "largest_shift_A": 0.0, "mean_PBEsol_born_charge_along_a_b_c_e": [6.96, 6.96, 5.11]}, "O": {"largest_shift_A": 0.42, "mean_PBEsol_born_charge_along_a_b_c_e": [-2.9, -2.9, -2.65]}}, "framework's_bonds": {"ideal": 24, "lost": 0, "new": 0}, "valence_edge": {"over_the_mean_potential_at_the_oxygen_cores_eV": 121.74, "elements'_shares": {"O": 0.97}}, "conduction_edge": {"over_the_mean_potential_at_the_oxygen_cores_eV": 124.73, "elements'_shares": {"Ti": 0.96}}}, "changes": {"from": "Ruddlesden–Popper Ca₂TiO₄, as a (001) film at 0% biaxial strain", "1000 over the static permittivity normal to the film": {"r²SCAN+rVV10": -3.4, "PBEsol": -3.6, "LDA": -3.4, "methods_agree_on_the_sign": "yes"}, "1000 over the mean static permittivity": {"r²SCAN+rVV10": 0.8, "PBEsol": 3.4, "LDA": 1.5, "methods_agree_on_the_sign": "yes"}, "the permittivity between fields of ±1 MV/cm normal to the film": {"r²SCAN+rVV10": 1.2, "PBEsol": 1.3, "LDA": 1.1, "methods_agree_on_the_sign": "yes"}, "the gap, in eV": {"r²SCAN+rVV10": 0.15, "PBEsol": 0.19, "LDA": 0.23, "HSE06": 0.14, "dielectric-dependent hybrid": 0.12, "methods_agree_on_the_sign": "yes"}}, "a_further_search": "A search three times as long as the first, from another seed, ended no more than 0.5 meV per formula unit lower in PBEsol.", "r²SCAN+rVV10_structure": {"cell_A": [[3.726, 3.726, 0.0], [3.726, -3.726, 0.0], [0.0, 0.0, -12.189]], "fractional_positions": {"Ca": "0.0080 0.4854 0.1509; 0.9920 0.5146 0.8491; 0.4920 0.9854 0.1509; 0.5080 0.0146 0.8491; 0.0080 0.0146 0.6509; 0.9920 0.9854 0.3491; 0.4920 0.5146 0.6509; 0.5080 0.4854 0.3491", "Ti": "0.0000 0.5000 0.5000; 0.5000 0.0000 0.5000; 0.0000 0.0000 0.0000; 0.5000 0.5000 0.0000", "O": "0.0286 0.4934 0.6630; 0.9714 0.5066 0.3370; 0.1957 0.1956 0.4911; 0.0286 0.0066 0.1630; 0.9714 0.9934 0.8370; 0.4714 0.9934 0.6630; 0.5286 0.0066 0.3370; 0.1957 0.3044 0.9911; 0.3043 0.6956 0.4911; 0.3043 0.8044 0.9911; 0.6957 0.3044 0.5089; 0.8043 0.8044 0.5089; 0.4714 0.5066 0.1630; 0.5286 0.4934 0.8370; 0.8043 0.6956 0.0089; 0.6957 0.1956 0.0089"}}, "run_times": ["a search with the learned potential PET-MAD, 3 runs (28 atoms): 81 to 154 s each on 16 vCPUs (AMD EPYC).", "PBEsol relaxation in VASP, 11 runs (28 atoms): 130 to 352 s each on 16 vCPUs (AMD EPYC, Intel Xeon).", "PBEsol forces on displaced atoms in VASP, 4 runs (28 atoms): 705 to 1,317 s each on 16 vCPUs (AMD EPYC, Intel Xeon).", "r²SCAN+rVV10 relaxation in VASP, 2 runs (28 atoms): 850 to 982 s each on 16 vCPUs (AMD EPYC).", "PBEsol permittivity and Born charges by perturbation theory in VASP, 3 runs (28 atoms): 841 to 1,285 s each on 16 vCPUs (AMD EPYC).", "r²SCAN+rVV10 forces on displaced atoms in VASP, 6 runs (28 atoms): 586 to 1,173 s each on 16 vCPUs (AMD EPYC, Intel Xeon).", "r²SCAN+rVV10 relaxation under constant forces in VASP (28 atoms): 875 s on 16 vCPUs (AMD EPYC).", "r²SCAN+rVV10 levels on a fine mesh in VASP (28 atoms): 257 s on 16 vCPUs (AMD EPYC).", "PBEsol relaxation under constant forces in VASP (28 atoms): 265 s on 16 vCPUs (AMD EPYC).", "PBEsol levels on a fine mesh in VASP, 3 runs (28 atoms): 175 to 243 s each on 16 vCPUs (AMD EPYC).", "LDA relaxation in VASP, 2 runs (28 atoms): 166 to 285 s each on 16 vCPUs (AMD EPYC, Intel Xeon).", "LDA forces on displaced atoms in VASP, 3 runs (28 atoms): 129 to 834 s each on 16 vCPUs (AMD EPYC).", "LDA permittivity and Born charges by perturbation theory in VASP (28 atoms): 948 s on 16 vCPUs (AMD EPYC).", "LDA relaxation under constant forces in VASP (28 atoms): 242 s on 16 vCPUs (AMD EPYC).", "LDA levels on a fine mesh in VASP (28 atoms): 207 s on 16 vCPUs (AMD EPYC).", "HSE06 single point in VASP, 2 runs (28 atoms): 1,068 to 1,084 s each on 32 vCPUs (AMD EPYC).", "dielectric-dependent hybrid single point in VASP (28 atoms): 889 s on 32 vCPUs (AMD EPYC)."]}